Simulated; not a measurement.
{"formula": "AuAt", "space_group": "C2/m", "property": "effective masses", "method": {"name": "r²SCAN+rVV10 without spin–orbit coupling or phonons, as the bare bands' conductivity masses, averaged over each edge's carriers at 300 K", "program": "Our DFT code and BoltzTraP2 26.3.1", "known_error": "Without spin–orbit coupling, masses in compounds of Tl, Pb, Bi, Po or At can be far off, and in our tests on two lead chalcogenides were about four times the measured ones or more."}, "notes": ["The layers lie in the ab plane.", "A carrier's mass is the harmonic mean over directions.", "The distance to the next band is the least at one k-point, among the states within 0.1 eV of the edge.", "Spin–orbit coupling on its heavy atoms can change the masses markedly.", "Coordinates of k are in the reciprocal axes of the conventional cell.", "The remaining notes are on the crystal's structure and ground state.", "Nearly all the compounds of At from which the hull is built are copies of like elements' compounds, so a missing competing phase is likelier than usual.", "Spin–orbit coupling, left out unless a result names it, is strong in At. In our r²SCAN tests it raised four astatides' formation energies by 0.2 eV per At atom, lowered KAtF₄'s by as much, and narrowed the astatides' gaps by up to 0.9 eV."], "caution": "Some of these results are doubtful; see the notes after them.", "values": {"electron_mass_mₑ": 0.27, "electron_masses_by_direction_mₑ": {"at 3° from [101]": 0.17, "at 9° from [10−1]": 0.3, "along b": 0.52}, "electron_mass_within_layers_mₑ": 0.31, "electron_density_of_states_mass_mₑ": 0.33, "effective_density_of_conduction_states_at_300_K_per_cm3": 4.7e+18, "conduction_bottom_at": "Γ", "distance_to_the_next_conduction_band_eV": 0.51, "hole_mass_mₑ": 0.37, "hole_masses_by_direction_mₑ": {"along b": 0.21, "at 17° from the normal to the ab plane": 0.47, "at 17° from a": 0.81}, "hole_mass_within_layers_mₑ": 0.33, "hole_density_of_states_mass_mₑ": 0.79, "effective_density_of_valence_states_at_300_K_per_cm3": 1.8e+19, "valence_top_at": "near k = (0.74, 0, −0.12)", "distance_to_the_next_valence_band_eV": 1.16}, "structure": {"cell": {"a": 7.601, "b": 5.6, "c": 6.868, "beta": 99.1}, "sites": [["Au", "2a", 0, 0, 0], ["Au", "2b", 0, 0.5, 0], ["At", "4i", 0.2087, 0, 0.7129]], "relaxed_in": "r²SCAN+rVV10", "starting_structure": "a guess, made by putting other elements into another crystal's structure, with its cell estimated from like compounds, by learned potentials and a fit to DFT's volumes"}, "ground_state": {"method": "r²SCAN+rVV10", "program": "our DFT code", "energy_above_hull_meV_per_atom": 103, "magnetic_order": "none"}, "repeats": [{"of": "a calculation of effective masses", "report": ["Carrier masses, on the structure that our DFT code relaxed, by BoltzTraP2 on VASP's bands in r²SCAN+rVV10 without spin–orbit coupling, whose gap is 0.63 eV. They are averaged over the carriers in all of a band edge's valleys at 300 K, with one relaxation time. Below, k is in the reciprocal axes of the conventional cell.", "Electrons, whose edge lies at Γ: 0.18 mₑ at 3° from [101], 0.29 at 9° from [10−1] and 0.50 along b, with a harmonic mean of 0.27. Within the layers the mass runs from 0.22 mₑ along a to 0.50 along b, with a harmonic mean of 0.30. Their density-of-states mass, with all bands and valleys, is 0.31 mₑ. At the edge's own wavevector, the next band lies 1.48 eV higher. Among the states within 0.1 eV of the edge, that vertical distance falls to about 0.51 eV.", "Holes, whose edge lies at a point near k = (0.74, 0, −0.12): 0.21 mₑ along b, 0.48 at 17° from the normal to the ab plane and 0.80 at 17° from a, with a harmonic mean of 0.37. Within the layers the mass runs from 0.21 mₑ along b to 0.76 along a, with a harmonic mean of 0.33. Their density-of-states mass, with all bands and valleys, is 0.80 mₑ. At the edge's own wavevector, the next band lies 1.45 eV lower. Among the states within 0.1 eV of the edge, that vertical distance falls to about 1.14 eV.", "Each run chooses its own uniform k-mesh, which here has 384 points, so part of any difference from another run may be the mesh's."], "run_times": {"this_calculation": ["BoltzTraP2, band interpolation and Boltzmann transport (4 atoms, 2 bands, 620 irreducible k-points): 8 s on 4 vCPUs (AMD EPYC)."]}}], "notes_on_the_results": {"notes": ["HSE06 puts the valence top at zone-boundary point k = (0, 0, 0.5), so the holes' masses may differ from these.", "The remaining notes are on the crystal's structure and ground state.", "Another structure of this formula, one built by analogy with a form of AuBr, in space group P4_2/ncm, lies 18 meV per atom below the crystal.", "At its size, the gap in r²SCAN+rVV10 is typically 20 to 40% too narrow, by our tests, and can be under half the real one."]}, "run_times": {"this_property": ["Our DFT code, r²SCAN+rVV10 single point with band energies, 2 runs (4 atoms, 192 k-points): 24 s (bands at 1 k-point) and 40 s (bands at 113 k-points) on 4 vCPUs (Intel Xeon).", "Our DFT code, r²SCAN+rVV10 single point with band energies, 4 runs (4 atoms, 192 k-points): from 10 s (bands at 256 k-points) to 18 s (bands at 293 k-points) on 16 vCPUs (Intel Xeon), summing to 59 s.", "BoltzTraP2, band interpolation and Boltzmann transport (4 atoms, 2 bands, 622 irreducible k-points): 8 s on 4 vCPUs (AMD EPYC).", "Together these used 21 vCPU-minutes."]}}